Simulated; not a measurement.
{"formula": "Sr2CuTeO6", "space_group": "I4/m", "property": "lattice thermal conductivity", "of": {"temperature_K": 300}, "method": {"name": "the phonons' Boltzmann equation with three-phonon, four-phonon and isotope scattering but none by spins, and wave-like tunnelling between branches, on forces from r²SCAN", "program": "The DFT code, phono3py 4.13 and FourPhonon 1.3, with our own scripts for the force constants", "known_error": "In our test of r²SCAN near 300 K on 7 crystals with such strongly damped phonons, it was typically a factor of 1.4 from the measured value, and mostly too low. None of those was a metal or a magnet, or held hydrogen."}, "notes": ["The conductivity is a mean over directions, for the perfect lattice as it is at 0 K, whether or not that survives to this temperature.", "The force constants were fitted to the forces in 64 randomly displaced supercells, with Born charges found by perturbation theory with PBEsol+U, on the crystal as relaxed in that, with a U of 7 eV on Cu.", "The strongest bonds set the cubic forces' share, which says little of a loosely held atom.", "The carriers' medians are weighted by the heat that each mode carries, and that of the free path needn't be the product of the other two. These medians follow whichever modes still carry the heat, so more scattering can raise them.", "Branches are counted from the lowest at each wavevector.", "The phonons' mesh has 810 wavevectors, and a listed mode's share of the heat is that of all its equivalent wavevectors together. The modes nearest Γ also stand for the longer waves that the mesh misses, so their shares, and those of the lowest frequencies, depend on the mesh.", "Tunnelling between branches is in the conductivity, and is left out of the shares of the heat and of the medians.", "The grains' walls are taken to scatter every phonon. The values by axis within one grain have the bulk crystal's tunnelling.", "An element's sites are numbered in the order in which the structure lists them.", "The heat capacity and the diffusivity too are the vibrations' alone.", "Wavevectors q are in the reciprocal axes of the conventional cell.", "The values leave out spin–orbit coupling.", "The remaining notes are on the crystal's structure and ground state.", "r²SCAN can choose the wrong magnetic order, or give one to a crystal that really has none."], "caution": "Some of these results are doubtful; see the notes after them.", "values": {"conductivity_W_per_m_K": 2.7, "conductivity_by_axis_W_per_m_K": {"a": 2.9, "b": 2.9, "c": 2.3}, "isotopically_pure_conductivity_W_per_m_K": 2.7, "conductivity_in_100_nm_grains_W_per_m_K": 2.2, "conductivity_by_axis_within_one_100_nm_grain_W_per_m_K": {"a": 2.4, "b": 2.4, "c": 1.9}, "frequency_below_which_heat_is_carried_in_100_nm_grains_cm-1": {"50%": 77, "90%": 228}, "percent_of_heat_by_the_lowest_three_branches_in_100_nm_grains": 64, "lattice_thermal_diffusivity_mm2_per_s": 1.0, "isochoric_heat_capacity_MJ_per_m3_K": 2.65, "heat_carriers": {"median_free_path_nm": 11, "median_speed_km_per_s": 2.6, "median_lifetime_ps": 4.1, "percent_of_heat_capacity_that_carries_half_the_heat": 1.0}, "frequency_below_which_heat_is_carried_cm-1": {"50%": 65, "90%": 196}, "percent_of_heat_by_frequency_cm-1": {"0 to 50": 36, "50 to 100": 34, "100 to 150": 13, "150 to 200": 8, "200 to 250": 3, "250 to 300": 1, "300 to 350": 0, "350 to 400": 1, "over 400": 5}, "percent_of_heat_by_branch": {"1": 15, "2": 31, "3": 24, "4": 3, "5": 2, "6": 3, "7 to 30": 21}, "modes_that_carry_the_most_heat": [{"branch": 3, "at": "q = (1/9, 0, 0)", "equivalent_wavevectors": 4, "frequency_cm-1": 44, "speed_km_per_s": 6.3, "lifetime_ps": 15, "percent_of_heat": 7.2}, {"branch": 2, "at": "q = (1/9, 0, 0)", "equivalent_wavevectors": 4, "frequency_cm-1": 22, "speed_km_per_s": 3.3, "lifetime_ps": 51, "percent_of_heat": 6.6}, {"branch": 3, "at": "q = (0, 0, 1/5)", "equivalent_wavevectors": 2, "frequency_cm-1": 39, "speed_km_per_s": 4.9, "lifetime_ps": 23, "percent_of_heat": 4.0}, {"branch": 3, "at": "q = (1/9, 1/9, 0)", "equivalent_wavevectors": 4, "frequency_cm-1": 60, "speed_km_per_s": 5.9, "lifetime_ps": 9.2, "percent_of_heat": 3.4}, {"branch": 2, "at": "q = (1/9, 0, 1/5)", "equivalent_wavevectors": 8, "frequency_cm-1": 31, "speed_km_per_s": 3.1, "lifetime_ps": 13, "percent_of_heat": 2.8}, {"branch": 3, "at": "q = (1/9, 0, 1/5)", "equivalent_wavevectors": 8, "frequency_cm-1": 56, "speed_km_per_s": 5.2, "lifetime_ps": 4.1, "percent_of_heat": 2.5}, {"branch": 2, "at": "q = (1/9, 1/9, 0)", "equivalent_wavevectors": 4, "frequency_cm-1": 35, "speed_km_per_s": 3.6, "lifetime_ps": 13, "percent_of_heat": 1.8}, {"branch": 1, "at": "q = (1/9, 0, 1/5)", "equivalent_wavevectors": 8, "frequency_cm-1": 29, "speed_km_per_s": 2.6, "lifetime_ps": 10, "percent_of_heat": 1.7}], "heat_capacity_weighted_anharmonic_linewidth_percent_of_frequency": 4.3, "cubic_forces_at_classical_thermal_displacements_percent_of_harmonic": 16, "four_phonon_percent_of_heat_carrying_phonons_scattering": 14, "tunnelling_percent_of_conductivity": 14}, "structure": {"cell": {"a": 5.415, "c": 8.564}, "sites": [["Sr", "4d", 0, 0.5, 0.25], ["Cu", "2a", 0, 0, 0], ["Te", "2b", 0, 0, 0.5], ["O", "4e", 0, 0, 0.2762], ["O", "8h", 0.2017, 0.3025, 0]], "relaxed_in": "r²SCAN", "starting_structure": "a measured one from the Crystallography Open Database"}, "ground_state": {"method": "r²SCAN", "program": "dft", "energy_above_hull_meV_per_atom": 0, "magnetic_order": "antiferromagnetic"}, "notes_on_the_results": {"notes": ["The forces are those of the antiferromagnetic state that was calculated, at 0 K. Its spins then have less symmetry than the crystal, so the fit averages the force constants over their domains, and misses the harmonic forces by 0.8%. Heat that the spins carry is left out, and so is their scattering of phonons. That scattering would lower the lattice's part, above all where the spins are disordered. In our test at 300 K, MnF₂, MnO and MnTe, and NiO and Fe₂O₃ with a U, came out at 0.7 to 1.4 times their measured conductivities, but Cr₂O₃ at 3.4 times.", "The conductivity would be 16% higher without four-phonon scattering, and unchanged in the relaxation-time approximation.", "Our own correction for the longest sound waves, which phono3py's mesh samples poorly, gives 12% of the conductivity.", "Tunnelling isn't calculated again for the mean values without four-phonon scattering, with one isotope of each element and in grains, but is held at 0.37 W/(m K).", "By the fitted force constants, the lowest optical mode at Γ is 88 cm⁻¹, with 99% of its kinetic energy on O (57% on O2 and 43% on O1); and the lowest mode of the waves that double the cell, at q = (1/2, 1/2, 0), is 66 cm⁻¹, with 53% of its kinetic energy on O (33% on O2 and 20% on O1) and 47% on Sr.", "At 300 K its phonons are strongly damped. Heat then also shifts their frequencies, which is left out, and can change the value by a third or more.", "A separate calculation of its harmonic spectrum, by frozen waves, found no imaginary mode at its own wavevectors.", "The remaining notes are on the crystal's structure and ground state.", "Without a U, the gap in r²SCAN of a compound with moments on an open d shell can be several times too narrow."]}, "run_times": {"this_property": ["Drawing of randomly displaced supercells: 1 s on 4 vCPUs (AMD EPYC).", "r²SCAN single point, 68 runs (spin-polarised): from 21 s (60 atoms, 2×2×2 k-mesh) to 2.1 min (100 atoms, 9 k-points) on 16 vCPUs (AMD EPYC), summing to 53 min.", "PBEsol+U single point, 4 runs (20 atoms, spin-polarised): from 11 s (36 k-points) to 14 s (30 k-points, light settings) on 4 vCPUs (AMD EPYC), summing to 48 s.", "PBEsol+U single point (20 atoms, 150 k-points, spin-polarised): 12 s on 16 vCPUs (AMD EPYC).", "PBEsol+U search for the lowest filling of the orbitals, 2 runs (20 atoms, 16 k-points, spin-polarised, light settings): 8 s each on 4 vCPUs (AMD EPYC).", "PBEsol+U relaxation (20 atoms, 36 k-points, spin-polarised, 5 steps): 11 s on 16 vCPUs (AMD EPYC).", "PBEsol+U single point with band energies, 2 runs (20 atoms, 150 k-points, spin-polarised): 15 s (bands at 42 k-points) and 22 s (bands at 88 k-points) on 16 vCPUs (AMD EPYC).", "PBEsol+U DFPT permittivity and Born charges with their ground state (20 atoms, 72 k-points, 288-point k-mesh for the field's response in a reduced basis, spin-polarised): 4.9 min on 16 vCPUs (AMD EPYC).", "phono3py and FourPhonon, phonon Boltzmann transport with three-phonon scattering and randomly sampled four-phonon processes, after a fit of force constants to given forces (10 atoms, 810 three-phonon q-points): 2.1 min on 16 vCPUs (AMD EPYC).", "Together these used 16 vCPU-hours."]}}